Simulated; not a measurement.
{"series": "RhF4* → RhF3* + F* on RhAl(110)", "what_changes": "the layer that covers the face", "about": "These values are gathered from the members' own records, and the series may have further members that aren't given here. A pair of members is compared in the methods that have both. The methods disagree on it if two put it in opposite orders, each by more than any stated margin, and it's otherwise too close to tell if one is within that margin. Signs are counted likewise. A percentage is null where the mean size is within the margin. Agreement between methods doesn't show that they're right.", "quantities": [{"quantity": "the top above the reactants, in eV", "methods_and_checks": ["Plane-wave PAW DFT. rev-vdW-DF2 made the structures and vibrations, from starts that learned potentials proposed, and r²SCAN+rVV10, optB88-vdW and RPBE are single points on those structures. optB88-vdW is close kin to rev-vdW-DF2, so their agreement shows little. RPBE has no dispersion, so it binds large fragments too weakly, to the slab and to each other. A star marks what is adsorbed. Energies are electronic, with no zero-point energy unless they say so. PET-MAD ran with D3 dispersion. A covered cell keeps its whole layer, and no barrier to getting through that is counted. Against 15 barriers of small molecules on Ru, Rh, Ir and NiAl, derived from measurements (three are those of functionals that match molecular beams, one of them RPBE), the mean absolute error was 0.41 eV (46% of the mean size) in rev-vdW-DF2, 0.50 (55%) in r²SCAN+rVV10, 0.35 (39%) in optB88-vdW and 0.16 (18%) in RPBE. On average rev-vdW-DF2 put the 7 from the gas 0.56 eV (77%) too low, the 5 splittings on the surface 0.29 eV (31%) too low and the 3 recombinations 0.28 eV (22%) too high. In rev-vdW-DF2, 29 differences between them of over 0.2 eV (0.87 on average) were 58% off, and 86% had the right sign. So rev-vdW-DF2 missed our pass mark (0.2 eV and 25%, with differences under 50% off and 85% right in sign). RPBE met it. Trends between faces are barely tested. No measured case had a halogen, a precursor or a large ligand, or was on Mo or a silicide. That check is of clean faces. Among spectators only two values were checked, water's binding among O on Ru and CO's barrier to burning among O on Rh (with 0.44 of a layer, against the measured 0.5), and the mean absolute error was 0.18 eV (20% of the mean size) in rev-vdW-DF2, 0.33 (37%) in r²SCAN+rVV10, 0.18 (21%) in optB88-vdW and 0.27 (30%) in RPBE. These are too few for a pass."], "members": [{"member": "none", "r²SCAN+rVV10": 0.35, "optB88-vdW": 0.39, "RPBE": 0.22}, {"member": "C*, 8 in the cell, or 7.9 a nm²", "note": "In DFT a rough band between a minimum of the reactants and one of the products showed no saddle above both, so the top is the highest minimum on it. Its own record lists doubts. ", "rev-vdW-DF2": 0.0, "r²SCAN+rVV10": 0.0, "optB88-vdW": 0.0, "RPBE": 0.0}]}]}